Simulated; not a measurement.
{"formula": "BiTiBO5", "space_group": "C2/c", "property": "orbital make-up of the electronic states", "method": {"name": "r²SCAN, with Löwdin's projections of the states", "program": "our DFT code", "known_error": "In our tests on 61 crystals, our DFT code and VASP agreed within 0.05 eV on a centre and 1 point on a share nine times in ten, but another choice of orbitals often changes a share by 10 to 60% of itself, and typically moves a centre by 0.1 eV, or by 0.3 for an early metal's d and 0.7 for a metal's p."}, "notes": ["Our DFT code projects the states on free atoms' orbitals, made orthogonal by Löwdin's method, and our own script averages over energy, so counts and shares are approximate.", "A shell's centre is the mean energy of the middle 80% of its filled states, over all its element's atoms, and its marks are the means around their 10% and 90% points. Its count includes its share of the bonds, so a formally empty shell has one too.", "What a shell has below the lowest energy that is counted, as in the 2s bands of N, O and F, is left out, so its count can be short.", "Energies are from the valence-band top, and states are counted down to −12 eV, or −17 for Bi 6s. A shell may have gaps between its marks, so its centre is a mean and needn't be a level. Weight in a distant band can pull a mark far out, and the centre too.", "The shares of the highest filled and the lowest empty state are means over any states that are degenerate with them. Those within 0.3 eV can differ, since a flatter band nearby can outweigh that state.", "The rest of the states lies in shells that aren't named, such as most elements' outer s, or in no orbital, as between the atoms. Most metals' empty p shells aren't projected on, so their neighbours' counts and shares take in part of that weight.", "These states are calculated without spin–orbit coupling, which would split Bi 6p."], "values": {"filled_shells": {"Bi 6s": {"electrons_per_atom": 1.9, "centre_eV": -8.3, "lower_mark_eV": -10.1, "upper_mark_eV": -0.8}, "Bi 6p": {"electrons_per_atom": 1.2, "centre_eV": -4.3, "lower_mark_eV": -6.4, "upper_mark_eV": -2.1}, "Ti 3d": {"electrons_per_atom": 1.9, "centre_eV": -4.04, "lower_mark_eV": -6.4, "upper_mark_eV": -1.5}, "B 2p": {"electrons_per_atom": 1.0, "centre_eV": -5.51, "lower_mark_eV": -6.4, "upper_mark_eV": -3.8}, "O 2p": {"electrons_per_atom": 4.9, "centre_eV": -3.34, "lower_mark_eV": -6.4, "upper_mark_eV": -1.2}}, "shares_within_0.3_eV_of_the_valence_band_top_percent": {"O 2p": 79, "Bi 6s": 17, "Ti 3d": 2, "Bi 6p": 1, "the rest": 1}, "shares_within_0.3_eV_of_the_conduction_band_bottom_percent": {"Ti 3d": 86, "O 2p": 9, "Bi 6p": 2, "B 2p": 1, "the rest": 2}, "shares_of_the_highest_filled_state_percent": {"O 2p": 80, "Bi 6s": 18, "the rest": 1}, "shares_of_the_lowest_empty_state_percent": {"Ti 3d": 87, "O 2p": 7, "B 2p": 2, "Bi 6p": 2, "the rest": 2}}, "structure": {"cell": {"a": 6.373, "b": 8.538, "c": 6.892, "beta": 112.89}, "sites": [["Bi", "4e", 0, 0.3402, 0.25], ["Ti", "4a", 0, 0, 0], ["B", "4e", 0, 0.6821, 0.25], ["O", "4e", 0, 0.0747, 0.25], ["O", "8f", 0.0947, 0.2174, 0.6239], ["O", "8f", 0.1766, 0.4235, 0.903]], "relaxed_in": "r²SCAN", "starting_structure": "a calculated one from the Alexandria database"}, "ground_state": {"method": "r²SCAN", "program": "our DFT code", "energy_above_hull_meV_per_atom": 92, "magnetic_order": "none"}, "notes_on_the_results": {"notes": ["The remaining notes are on the crystal's structure and ground state.", "Without spin–orbit coupling, a wide gap in r²SCAN of an oxide of Bi is typically within about 10% of the measured edge of absorption."]}, "run_times": {"this_property": ["Our DFT code, r²SCAN single point with density of states (16 atoms, 100 k-points, 1,296-point k-mesh for the density of states): 27 s on 16 vCPUs (AMD EPYC)."]}}